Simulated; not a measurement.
{"formula": "Bi17W3O33", "space_group": "P1", "property": "effective masses", "method": {"name": "r²SCAN+U without spin–orbit coupling or phonons, as the bare bands' conductivity masses, averaged over each edge's carriers at 300 K", "program": "The DFT code and BoltzTraP2 26.3.1"}, "notes": ["A carrier's mass is the harmonic mean over directions.", "The distance to the next band is the least at one k-point, among the states within 0.1 eV of the edge.", "A density-of-states mass is that of one band with both spins which would hold as many carriers.", "Spin–orbit coupling on its heavy atoms can change the masses markedly.", "The moments are held in their order, which a real crystal may have lost at 300 K. Another order, even of nearly the same energy, can halve or double a heavy mass.", "These masses can depend strongly on the U, and with the same U two codes differed by a quarter in one of our tests. Real carriers in such a crystal may hop as small polarons, which are left out.", "Coordinates of k are in the reciprocal axes of the conventional cell.", "The remaining notes are on the crystal's structure and ground state.", "The gap in r²SCAN+U may be too narrow, but a U on Mo or W can also open a gap in a crystal that is really a metal.", "The magnetic orders were compared without spin–orbit coupling, which is strong on W, and can change which is lowest.", "r²SCAN+U can choose the wrong magnetic order, or give one to a crystal that really has none.", "A U can give moments to a compound with one d electron that really has none, as it does the metal SrVO₃, and VO₂, whose ions really pair."], "caution": "Some of these results are doubtful; see the notes after them.", "structure": {"cell": {"a": 10.248, "b": 10.281, "c": 10.488, "alpha": 108.45, "beta": 116.67, "gamma": 101.93}, "sites": [["Bi", "1a", 0, 0, 0], ["Bi", "1a", 0.0059, 0.9226, 0.3333], ["Bi", "1a", 0.1036, 0.8092, 0.6952], ["Bi", "1a", 0.1793, 0.6388, 0.3768], ["Bi", "1a", 0.2459, 0.5183, 0.7436], ["Bi", "1a", 0.2762, 0.3974, 0.0684], ["Bi", "1a", 0.3161, 0.2892, 0.4146], ["Bi", "1a", 0.391, 0.2175, 0.772], ["Bi", "1a", 0.42, 0.113, 0.1349], ["Bi", "1a", 0.463, 1.0036, 0.483], ["Bi", "1a", 0.5116, 0.8774, 0.8059], ["Bi", "1a", 0.5788, 0.799, 0.1825], ["Bi", "1a", 0.6782, 0.5944, 0.8863], ["Bi", "1a", 0.6939, 0.5003, 0.2271], ["Bi", "1a", 0.7636, 0.4007, 0.5805], ["Bi", "1a", 0.8085, 0.2874, 0.9508], ["Bi", "1a", 0.9617, 0.103, 0.628], ["W", "1a", 0.0973, 0.71, 0.0374], ["W", "1a", 0.5822, 0.6849, 0.5153], ["W", "1a", 0.8817, 0.2153, 0.2666], ["O", "1a", 0.0489, 0.3205, 0.481], ["O", "1a", 0.0471, 0.9932, 0.7696], ["O", "1a", 0.0584, 0.1342, 0.2449], ["O", "1a", 0.0882, 0.7981, 0.4812], ["O", "1a", 0.1814, 0.9092, 0.0403], ["O", "1a", 0.188, 0.3014, 0.8036], ["O", "1a", 0.218, 0.8287, 0.2884], ["O", "1a", 0.2394, 0.1967, 0.1379], ["O", "1a", 0.2739, 0.6521, 0.6224], ["O", "1a", 0.2702, 0.6756, 0.0602], ["O", "1a", 0.3156, 0.1234, 0.5075], ["O", "1a", 0.3429, 0.965, 0.8388], ["O", "1a", 0.4043, 0.4221, 0.7263], ["O", "1a", 0.3754, 0.5313, 0.3481], ["O", "1a", 0.4486, 0.8072, 0.5428], ["O", "1a", 0.4546, 0.3053, 0.0885], ["O", "1a", 0.4934, 0.7258, 0.9363], ["O", "1a", 0.5019, 0.2171, 0.3921], ["O", "1a", 0.4965, 0.5665, 0.1371], ["O", "1a", 0.5542, 0.1023, 0.7419], ["O", "1a", 0.6731, 0.4005, 0.7214], ["O", "1a", 0.6363, 0.6999, 0.7202], ["O", "1a", 0.6522, 0.3864, 0.9829], ["O", "1a", 0.6914, 0.8184, 0.4868], ["O", "1a", 0.7298, 0.2709, 0.2805], ["O", "1a", 0.6798, 0.5389, 0.4786], ["O", "1a", 0.7683, 0.1136, 0.0283], ["O", "1a", 0.7717, 0.7331, 0.2146], ["O", "1a", 0.8009, 0.0281, 0.2525], ["O", "1a", 0.9382, 0.8066, 0.0477], ["O", "1a", 0.9558, 0.3826, 0.225], ["O", "1a", 0.9741, 0.6189, 0.8162], ["O", "1a", 0.9893, 0.561, 0.0582]], "relaxed_in": "r²SCAN+U (U = 3 eV on W)", "starting_structure": "a calculated one from the Alexandria database"}, "values": {"electron_mass_mₑ": 2.1, "electron_masses_by_direction_mₑ": {"at 22° from [10−1]": 1.3, "at 24° from [111]": 2.3, "at 12° from [1−11]": 4.5}, "electron_density_of_states_mass_mₑ": 2.3, "effective_density_of_conduction_states_at_300_K_per_cm3": 8.6e+19, "conduction_bottom_at": "Γ", "distance_to_the_next_conduction_band_of_its_spin_eV": 0.12, "distance_to_the_conduction_bottom_of_the_other_spin_eV": 0.01, "hole_mass_mₑ": 4.6, "hole_masses_by_direction_mₑ": {"at 6° from [1−10]": 1.9, "at 12° from [111]": 10, "at 10° from [11−1]": 24}, "hole_density_of_states_mass_mₑ": 4.1, "effective_density_of_valence_states_at_300_K_per_cm3": 2.1e+20, "valence_top_at": "near k = (−0.16, 0.33, 0.05)", "distance_to_the_next_valence_band_of_its_spin_eV": 0.16, "distance_to_the_valence_top_of_the_other_spin_eV": 0.25}, "ground_state": {"method": "r²SCAN+U", "program": "dft", "energy_above_hull_meV_per_atom": 53, "magnetic_order": "ferromagnetic", "kind_of_order_is_decided_in_this_method": false}, "notes_on_the_results": {"notes": ["The valence band comes within 0.02 eV of its top at the zone-boundary point k = (0, 0.5, 0) too.", "HSE06 puts the valence top at zone-boundary point k = (0, 0.5, −0.5), so the holes' masses may differ from these.", "The remaining notes are on the crystal's structure and ground state.", "The crystal's relaxation moved far from the starting structure.", "The magnetic order is undecided, since the lowest states are too close to rank with confidence. The spins lie 10.2 Å or more apart and hardly couple, so they would be paramagnetic at all but the lowest temperatures.", "The ground state's band edges weren't searched for again with spin–orbit coupling, so its gap with that may be too wide."], "on_the_method": {"known_error": "We have no test on magnets or on bands as narrow as its holes', whose masses depend strongly on the functional and the U, and whose real carriers often hop as small polarons."}}, "run_times": {"this_property": ["r²SCAN+U single point with band energies, 6 runs (53 atoms, 4×4×4 k-mesh, spin-polarised): from 2.1 min (bands at 1 k-point) to 17 min (bands at 320 k-points) on 16 vCPUs (AMD EPYC), summing to 58 min.", "BoltzTraP2, band interpolation and Boltzmann transport (53 atoms, 11 bands, 526 irreducible k-points): 5 s on 4 vCPUs (AMD EPYC).", "Together these used 15 vCPU-hours."]}}